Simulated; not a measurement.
{"series": "Capture at the (-2/-3) level of O_N in β-Si₃N₄, alone and with a neighbouring defect", "what_changes": "the neighbour", "about": "These values are gathered from the members' own records, and the series may have further members that aren't given here. A pair of members is compared in the methods that have both. The methods disagree on it if two put it in opposite orders, each by more than any stated margin, and it's otherwise too close to tell if one is within that margin. Signs are counted likewise. A percentage is null where the mean size is within the margin. Agreement between methods doesn't show that they're right.", "quantities": [{"quantity": "the level above the valence band, in eV", "methods_and_checks": ["DFT, in supercells of 120 to 224 sites, with the screened hybrid HSE06, r²SCAN with 1/ε∞ of exact exchange (DD-r²SCAN), the middle-range hybrid HISS and plain r²SCAN. Each has its own band edges and its own curves, along the line between the two charges' minima. A small v is a vacancy. HSE06's levels passed their lab check, missing 55 measured ones, mostly in Si, Ge and GaN, by 0.13 eV on average (10% of the gap), while HISS's and r²SCAN's failed it. HSE06's differences within a host missed by 0.14 eV, nearly their own mean size, its only three in oxides were about 0.4 eV too shallow, and no gate oxide or silicon nitride was checked."], "members": [{"member": "O_N–v_N", "note": "It lies on site 1 of N's 2 kinds (3 Si at a mean 1.73 Å in the crystal) and site 2 of N's 2 kinds (3 Si at a mean 1.74 Å in the crystal).", "HSE06": 5.12, "DD-r²SCAN": 5.62, "HISS": 5.71, "r²SCAN": 4.4}, {"member": "O_N–v_Si", "note": "-2 is never the stable charge.", "HSE06": 2.42, "DD-r²SCAN": 3.06, "HISS": 2.97, "r²SCAN": 1.93}, {"member": "O_N–H_i", "note": "It lies on site 2 of N's 2 kinds (3 Si at a mean 1.74 Å in the crystal). -3 is never the stable charge. Its own record has further notes. In O_N–H_i(-2), O has left its site. In O_N–H_i(-3), O has left its site.", "HSE06": 5.54, "DD-r²SCAN": 6.12, "HISS": 6.21, "r²SCAN": 4.81}, {"member": "C_Si–O_N", "note": "It lies on site 2 of N's 2 kinds (3 Si at a mean 1.74 Å in the crystal). Its own record has further notes. In C_Si–O_N(-3), C has left its site.", "HSE06": 5.0, "DD-r²SCAN": 5.7, "HISS": 5.65, "r²SCAN": 4.41}, {"member": "O_N–O_N", "note": "It lies on site 1 of N's 2 kinds (3 Si at a mean 1.73 Å in the crystal) and site 2 of N's 2 kinds (3 Si at a mean 1.74 Å in the crystal). Its own record has further notes. In O_N–O_N(-2), O has left its site. In O_N–O_N(-3), O has left its site.", "HSE06": 5.43, "DD-r²SCAN": 5.92, "HISS": 6.0, "r²SCAN": 4.71}, {"member": "O_N–O_i", "note": "It lies on site 2 of N's 2 kinds (3 Si at a mean 1.74 Å in the crystal). -2 is never the stable charge. Its own record has further notes.", "HSE06": 4.63, "DD-r²SCAN": 5.35, "HISS": 5.27, "r²SCAN": 4.1}, {"member": "Hf_Si–O_N", "note": "It lies on site 2 of N's 2 kinds (3 Si at a mean 1.74 Å in the crystal). -2 is never the stable charge. Its own record has further notes. In Hf_Si–O_N(-2), O has left its site. In Hf_Si–O_N(-3), O has left its site.", "HSE06": 3.59, "r²SCAN": 3.08}], "agreement": {"margin": 0.03, "all methods": {"on_each_member's_sign": {"agree": 7, "disagree": 0}, "on_each_pair's_order": {"agree": 20, "disagree": 1}}, "r²SCAN against HSE06": {"on_each_member's_sign": {"agree": 7, "disagree": 0}, "on_each_pair's_order": {"agree": 20, "disagree": 0, "too_close_to_tell": 1}, "mean_difference": -0.613, "mean_absolute_difference_as_percent_of_the_mean_size": 13.5, "mean_absolute_difference_in_changes_between_members_as_percent_of_their_mean_size": 9.8}, "DD-r²SCAN against HSE06": {"on_each_member's_sign": {"agree": 6, "disagree": 0}, "on_each_pair's_order": {"agree": 14, "disagree": 1}, "mean_difference": 0.605, "mean_absolute_difference_as_percent_of_the_mean_size": 12.9, "mean_absolute_difference_in_changes_between_members_as_percent_of_their_mean_size": 10.0}, "HISS against HSE06": {"on_each_member's_sign": {"agree": 6, "disagree": 0}, "on_each_pair's_order": {"agree": 15, "disagree": 0}, "mean_difference": 0.612, "mean_absolute_difference_as_percent_of_the_mean_size": 13.0, "mean_absolute_difference_in_changes_between_members_as_percent_of_their_mean_size": 4.9}}}, {"quantity": "the mean of the two charges' relaxation energies, in eV", "methods_and_checks": ["DFT, in supercells of 120 to 224 sites, with the screened hybrid HSE06, r²SCAN with 1/ε∞ of exact exchange (DD-r²SCAN), the middle-range hybrid HISS and plain r²SCAN. Each has its own band edges and its own curves, along the line between the two charges' minima. A small v is a vacancy. These missed their lab check: 20 in HSE06, mostly in GaN, were too large by 0.17 eV on average (53% of their mean), as an offset and not a factor, though changes within a host were good to 28%."], "members": [{"member": "O_N–v_N", "note": "It lies on site 1 of N's 2 kinds (3 Si at a mean 1.73 Å in the crystal) and site 2 of N's 2 kinds (3 Si at a mean 1.74 Å in the crystal).", "HSE06": 1.01, "DD-r²SCAN": 1.03, "HISS": 1.04, "r²SCAN": 0.98}, {"member": "O_N–v_Si", "note": "-2 is never the stable charge.", "HSE06": 0.8, "DD-r²SCAN": 0.93, "HISS": 1.0, "r²SCAN": 0.61}, {"member": "O_N–H_i", "note": "It lies on site 2 of N's 2 kinds (3 Si at a mean 1.74 Å in the crystal). -3 is never the stable charge. Its own record has further notes. In O_N–H_i(-2), O has left its site. In O_N–H_i(-3), O has left its site. HSE06's and r²SCAN's rest on an extended curve.", "HSE06": 1.29, "DD-r²SCAN": 1.36, "HISS": 1.4, "r²SCAN": 1.23}, {"member": "C_Si–O_N", "note": "It lies on site 2 of N's 2 kinds (3 Si at a mean 1.74 Å in the crystal). Its own record has further notes. In C_Si–O_N(-3), C has left its site.", "HSE06": 1.98, "HISS": 2.17, "r²SCAN": 1.93}, {"member": "O_N–O_N", "note": "It lies on site 1 of N's 2 kinds (3 Si at a mean 1.73 Å in the crystal) and site 2 of N's 2 kinds (3 Si at a mean 1.74 Å in the crystal). Its own record has further notes. In O_N–O_N(-2), O has left its site. In O_N–O_N(-3), O has left its site.", "HSE06": 1.02, "DD-r²SCAN": 1.07, "HISS": 1.08, "r²SCAN": 1.01}, {"member": "O_N–O_i", "note": "It lies on site 2 of N's 2 kinds (3 Si at a mean 1.74 Å in the crystal). -2 is never the stable charge. Its own record has further notes.", "HSE06": 1.77, "DD-r²SCAN": 1.94, "HISS": 2.01, "r²SCAN": 1.7}, {"member": "Hf_Si–O_N", "note": "It lies on site 2 of N's 2 kinds (3 Si at a mean 1.74 Å in the crystal). -2 is never the stable charge. Its own record has further notes. In Hf_Si–O_N(-2), O has left its site. In Hf_Si–O_N(-3), O has left its site.", "HSE06": 0.83, "r²SCAN": 0.8}]}, {"quantity": "the classical barrier to capturing an electron, in eV, where the level is in the gap and the curves give one under 2.5", "methods_and_checks": ["DFT, in supercells of 120 to 224 sites, with the screened hybrid HSE06, r²SCAN with 1/ε∞ of exact exchange (DD-r²SCAN), the middle-range hybrid HISS and plain r²SCAN. Each has its own band edges and its own curves, along the line between the two charges' minima. A small v is a vacancy. These missed their lab check: half of 16 in HSE06 were 0.12 to 2.3 eV where the measured activation energy is under 0.09, so a high one doesn't show that the real capture is slow."], "members": [{"member": "O_N–v_N", "note": "It lies on site 1 of N's 2 kinds (3 Si at a mean 1.73 Å in the crystal) and site 2 of N's 2 kinds (3 Si at a mean 1.74 Å in the crystal).", "HSE06": 0.03, "DD-r²SCAN": 0.03, "HISS": 0.0, "r²SCAN": 0.04}, {"member": "O_N–v_Si", "note": "-2 is never the stable charge."}, {"member": "O_N–H_i", "note": "It lies on site 2 of N's 2 kinds (3 Si at a mean 1.74 Å in the crystal). -3 is never the stable charge. Its own record has further notes. In O_N–H_i(-2), O has left its site. In O_N–H_i(-3), O has left its site.", "DD-r²SCAN": 0.06}, {"member": "C_Si–O_N", "note": "It lies on site 2 of N's 2 kinds (3 Si at a mean 1.74 Å in the crystal). Its own record has further notes. In C_Si–O_N(-3), C has left its site."}, {"member": "O_N–O_N", "note": "It lies on site 1 of N's 2 kinds (3 Si at a mean 1.73 Å in the crystal) and site 2 of N's 2 kinds (3 Si at a mean 1.74 Å in the crystal). Its own record has further notes. In O_N–O_N(-2), O has left its site. In O_N–O_N(-3), O has left its site.", "DD-r²SCAN": 0.0, "HISS": 0.05}, {"member": "O_N–O_i", "note": "It lies on site 2 of N's 2 kinds (3 Si at a mean 1.74 Å in the crystal). -2 is never the stable charge. Its own record has further notes.", "DD-r²SCAN": 0.08}, {"member": "Hf_Si–O_N", "note": "It lies on site 2 of N's 2 kinds (3 Si at a mean 1.74 Å in the crystal). -2 is never the stable charge. Its own record has further notes. In Hf_Si–O_N(-2), O has left its site. In Hf_Si–O_N(-3), O has left its site."}]}, {"quantity": "the classical barrier to capturing a hole, in eV, where the level is in the gap and the curves give one under 2.5", "methods_and_checks": ["DFT, in supercells of 120 to 224 sites, with the screened hybrid HSE06, r²SCAN with 1/ε∞ of exact exchange (DD-r²SCAN), the middle-range hybrid HISS and plain r²SCAN. Each has its own band edges and its own curves, along the line between the two charges' minima. A small v is a vacancy. These missed their lab check: half of 16 in HSE06 were 0.12 to 2.3 eV where the measured activation energy is under 0.09, so a high one doesn't show that the real capture is slow."], "members": [{"member": "O_N–v_N", "note": "It lies on site 1 of N's 2 kinds (3 Si at a mean 1.73 Å in the crystal) and site 2 of N's 2 kinds (3 Si at a mean 1.74 Å in the crystal). HSE06's is over 2.5."}, {"member": "O_N–v_Si", "note": "-2 is never the stable charge. HSE06's is 1.6 to 2.4, by where the extension begins. DD-r²SCAN's, HISS's and r²SCAN's rest on an extended curve."}, {"member": "O_N–H_i", "note": "It lies on site 2 of N's 2 kinds (3 Si at a mean 1.74 Å in the crystal). -3 is never the stable charge. Its own record has further notes. In O_N–H_i(-2), O has left its site. In O_N–H_i(-3), O has left its site. HSE06's is over 2.5."}, {"member": "C_Si–O_N", "note": "It lies on site 2 of N's 2 kinds (3 Si at a mean 1.74 Å in the crystal). Its own record has further notes. In C_Si–O_N(-3), C has left its site. HSE06's rests on an extended curve."}, {"member": "O_N–O_N", "note": "It lies on site 1 of N's 2 kinds (3 Si at a mean 1.73 Å in the crystal) and site 2 of N's 2 kinds (3 Si at a mean 1.74 Å in the crystal). Its own record has further notes. In O_N–O_N(-2), O has left its site. In O_N–O_N(-3), O has left its site. HSE06's is over 2.5."}, {"member": "O_N–O_i", "note": "It lies on site 2 of N's 2 kinds (3 Si at a mean 1.74 Å in the crystal). -2 is never the stable charge. Its own record has further notes. HSE06's is over 2.5."}, {"member": "Hf_Si–O_N", "note": "It lies on site 2 of N's 2 kinds (3 Si at a mean 1.74 Å in the crystal). -2 is never the stable charge. Its own record has further notes. In Hf_Si–O_N(-2), O has left its site. In Hf_Si–O_N(-3), O has left its site. HSE06's is over 2.5."}]}]}